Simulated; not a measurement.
{"formula": "Nb2Cr4Al3C3", "space_group": "C2/c", "property": "electric field gradients and quadrupole couplings", "method": {"name": "r²SCAN", "program": "dft", "known_error": "In our tests on 74 crystals, none a known magnet or with a U, 83 quadrupole couplings lay typically 10% from the measured ones, but small ones can be far off, and in four salts with nearly degenerate d orbitals Fe's Mössbauer splittings were mostly 1.6 to 3 times too large."}, "notes": ["The gradients are for atoms at rest. Vzz is the tensor's principal value of largest size. A coupling is the size of eQVzz/h, for the isotope's tabulated quadrupole moment Q (Stone, IAEA, INDC(NDS)-0833, 2021). A site's number counts its element's sites in the structure's order.", "The gradients are those of the magnetic state, whose order, uneven filling of the orbitals or slight distortion can give a site a gradient or an asymmetry that the structure's symmetry forbids. Where it makes a site's atoms differ, the largest is given. An NQR line leaves out the hyperfine field of that order, which would split it.", "The remaining notes are on the crystal's structure and ground state.", "r²SCAN puts the magnetic metals Cr, Fe and Co too low in energy beside many of their compounds, so one that has been made can seem unstable, most of all where that element is among its competing phases.", "r²SCAN can give a metal moments that are too large, or that the real one lacks, and can choose the wrong order."], "caution": "Some of these results are doubtful; see the notes after them.", "values": {"sites": {"Nb": {"Vzz_1e21_V_per_m2": -1.29, "asymmetry": 0.21, "isotope": "93Nb", "quadrupole_coupling_size_MHz": 9.98, "highest_NQR_line_MHz": 1.66}, "Cr1": {"Vzz_1e21_V_per_m2": -2.63, "asymmetry": 0.27, "isotope": "53Cr", "quadrupole_coupling_size_MHz": 9.53, "highest_NQR_line_MHz": 4.82}, "Cr2": {"Vzz_1e21_V_per_m2": -2.62, "asymmetry": 0.28, "isotope": "53Cr", "quadrupole_coupling_size_MHz": 9.49, "highest_NQR_line_MHz": 4.81}, "Al1": {"Vzz_1e21_V_per_m2": 2.15, "asymmetry": 0.99, "isotope": "27Al", "quadrupole_coupling_size_MHz": 7.63, "highest_NQR_line_MHz": 2.02}, "Al2": {"Vzz_1e21_V_per_m2": 2.21, "asymmetry": 0.98, "isotope": "27Al", "quadrupole_coupling_size_MHz": 7.83, "highest_NQR_line_MHz": 2.08}, "C1": {"Vzz_1e21_V_per_m2": 0.74, "asymmetry": 0.23}, "C2": {"Vzz_1e21_V_per_m2": 0.59, "asymmetry": 0.95}}}, "structure": {"cell": {"a": 8.861, "b": 5.122, "c": 13.051, "beta": 103.24}, "sites": [["Nb", "8f", 0.0448, 0.0825, 0.8882], ["Cr", "8f", 0.1085, 0.4125, 0.0774], ["Cr", "8f", 0.2264, 0.4177, 0.4225], ["Al", "4e", 0, 0.4372, 0.25], ["Al", "8f", 0.2391, 0.1548, 0.2499], ["C", "4c", 0.25, 0.25, 0], ["C", "8f", 0.0832, 0.2493, 0.5]], "relaxed_in": "r²SCAN", "starting_structure": "a calculated one from the Open Quantum Materials Database"}, "ground_state": {"method": "r²SCAN", "program": "dft", "energy_above_hull_meV_per_atom": 17, "magnetic_order": "antiferromagnetic"}, "notes_on_the_results": {"notes": ["By Löwdin's projections, Al1's p orbital along the axis of Vzz holds 0.76 electrons, and the two across it 0.83 each on average; Al2's p orbital along the axis of Vzz holds 0.76 electrons, and the two across it 0.83 each on average. These counts move charge from anions to cations, so they compare only between sites with like neighbours, and to about 0.03 electron. In our tests an imbalance of under 0.2 electron followed the gradient poorly.", "At Nb, Cr1, Cr2, C1 and C2, a coarser mesh of k-points may change the gradient by up to a quarter, or by 0.04 × 10²¹ V/m² where it is small.", "Where the asymmetry is near 1, Vzz's sign and axis say little."]}, "run_times": {"this_property": ["r²SCAN single point with electric field gradients, 2 runs (24 atoms, spin-polarised): 2.7 min (300 k-points) and 5.5 min (735 k-points) on 16 vCPUs (AMD EPYC).", "r²SCAN single point (24 atoms, 300 k-points, spin-polarised): 3.4 min on 16 vCPUs (AMD EPYC).", "Together these used 3.1 vCPU-hours."]}}